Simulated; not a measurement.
{"formula": "TiNb2B6", "space_group": "P6/mmm", "property": "relaxed structure and formation energy", "method": {"name": "r²SCAN", "program": "dft", "known_error": "On alloys and other crystals with few anions or none in our tests, it missed measured formation enthalpies by 0.05 eV per atom and volumes by 1.5% on average. Its competing phases and elements may have used any of our builds. Put on one zero, their energies agreed within 0.13 meV per atom in nine of ten, but about one magnetic run in fifty ended in another state."}, "notes": ["A learned potential took the relaxation's first steps, and DFT finished it. No distortion of lower symmetry was looked for, except any that an order of spins or orbitals brings, so the crystal may be unstable against one.", "The hull is built from a list of measured and predicted phases of these elements, in the same method. Most of those were relaxed by a learned potential and then loosely by DFT, which in a few left the potential's cell as it was.", "In our tests the cohesive energies of 22 transition metals missed by 0.4 eV per atom on average, and a compound carries its elements' errors in proportion.", "The states at the Fermi level are averaged over about 0.1 eV.", "The formation energy is relative to ω-Ti (lower in r²SCAN than its usual form), bcc Nb and α-rhombohedral B.", "Our list of phases has no other structure of this formula, so none was compared."], "structure": {"cell": {"a": 5.338, "c": 3.281}, "sites": [["Ti", "1a", 0, 0, 0], ["Nb", "2c", "1/3", "2/3", 0], ["B", "6k", 0.3302, 0, 0.5]], "relaxed_in": "r²SCAN", "before_relaxation": {"source": "a guess, made by putting other elements into a known structure and scaling its cell", "space_group": "P6/mmm", "cell": {"a": 5.295, "c": 3.315}, "sites": [["Ti", "1a", 0, 0, 0], ["Nb", "2c", "1/3", "2/3", 0], ["B", "6k", 0.3343, 0, 0.5]]}}, "values": {"formation_energy_eV_per_atom": -0.888, "energy_above_hull_meV_per_atom": 0, "cohesive_energy_eV_per_atom": 6.96, "band_gap_eV": 0.0, "states_at_fermi_level_per_eV_per_atom": 0.24, "unenhanced_sommerfeld_coefficient_mJ_per_K2_per_mol_of_atoms": 0.56, "density_g_per_cm3": 6.12, "volume_Å3_per_atom": 9.0, "magnetic_order": "none", "dimensions_of_bonding": 3, "is_polar": false, "nearest_neighbours_Å": {"B–B": 1.76, "Ti–B": 2.41, "Nb–B": 2.43}, "neighbours": {"Ti": "12 B at 2.41 Å, 6 Nb at 3.08 Å and 2 Ti at 3.28 Å", "Nb": "12 B at 2.43 Å, 5 Nb (3 at 3.08 and 2 at 3.28 Å) and 3 Ti at 3.08 Å", "B": "3 B (2 at 1.76 and 1 at 1.81 Å), 2 Ti at 2.41 Å and 4 Nb at 2.43 Å"}, "lowest_mixture_of_other_formulas": [{"formula": "TiNbB4", "space_group": "P6/mmm", "share_of_atoms": 0.667, "formation_energy_eV_per_atom": -0.951, "structure_is_from": "the Materials Project"}, {"formula": "Nb5B12", "space_group": "R-3m", "share_of_atoms": 0.21, "formation_energy_eV_per_atom": -0.719, "structure_is_from": "our own calculations"}, {"formula": "Nb2B3", "space_group": "Cmcm", "share_of_atoms": 0.123, "formation_energy_eV_per_atom": -0.819, "structure_is_from": "the Materials Project"}], "energy_above_that_mixture_meV_per_atom": -2}, "notes_on_the_results": {"notes": ["No lower state came from starting with parallel or opposed spins."]}, "run_times": {"relaxation_and_ground_state": ["The learned potential PET-MAD, first guess at the structure, which DFT may not use (9 atoms): 12 s on 4 vCPUs (AMD EPYC).", "r²SCAN single point, 10 runs: from 5 s (9 atoms, 576 k-points, light settings) to 14 s (18 atoms, 294 k-points, spin-polarised, light settings) on 4 vCPUs (AMD EPYC), summing to 81 s.", "r²SCAN single point, 2 runs (18 atoms, spin-polarised, light settings): 8 s (264 k-points) and 8 s (288 k-points) on 16 vCPUs (AMD EPYC).", "r²SCAN relaxation (9 atoms, 539 k-points, 8 steps): 11 s on 4 vCPUs (AMD EPYC).", "r²SCAN single point with band energies (9 atoms, 768 k-points, bands at 209 k-points): 12 s on 4 vCPUs (AMD EPYC).", "Together these used 12 vCPU-minutes."]}}